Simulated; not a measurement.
{"formula": "P3N5", "space_group": "C2/c", "property": "spin–orbit splittings at the band edges", "method": {"name": "r²SCAN with spin–orbit coupling", "program": "dft", "known_error": "In our tests on 11 semiconductors with no atom heavier than tellurium, r²SCAN's split-off energies were typically 5% under the measured ones (in Carrier and Wei, arXiv:cond-mat/0403409), while its gaps are usually too narrow, and its spin splittings have had only one test against measurement (Sakano et al., arXiv:1205.3005)."}, "notes": ["The bands, and so the gap, were made self-consistent with spin–orbit coupling, with no atom moved.", "The crystal has an inversion, which with time reversal keeps every level twofold, so no band's spins are split.", "Coordinates of k are in the reciprocal axes of the conventional cell.", "The remaining notes are on the crystal's structure and ground state.", "A measured crystal that otherwise matches it is reported with a distortion to a lower symmetry, which the calculated one lacks.", "The gap in r²SCAN is typically 20 to 30% too narrow, by our tests."], "values": {"r²SCAN_gap_without_the_coupling_eV": 4.15, "r²SCAN_gap_with_the_coupling_eV": 4.15, "valence_top_at": "Γ", "conduction_bottom_at": "zone-boundary point k = (0.5, 0.5, 0)", "valence_spin_splitting_meV": 0, "valence_spin_splitting_coefficient_α_eV_Å": 0, "conduction_spin_splitting_meV": 0, "conduction_spin_splitting_coefficient_α_eV_Å": 0}, "measured": ["Measured on P3N5 (amorphous): optical gap 5.1 eV (film, approximate value)."], "structure": {"cell": {"a": 8.132, "b": 5.863, "c": 9.182, "beta": 115.73}, "sites": [["P", "4e", 0, 0.4825, 0.25], ["P", "8f", 0.134, 0.204, 0.0551], ["N", "4a", 0, 0, 0], ["N", "8f", 0.1315, 0.3612, 0.1914], ["N", "8f", 0.1448, 0.3554, 0.9001]], "relaxed_in": "r²SCAN", "starting_structure": "a calculated one from the Materials Project"}, "ground_state": {"method": "r²SCAN", "program": "dft", "energy_above_hull_meV_per_atom": 0, "magnetic_order": "none"}, "notes_on_the_results": {"notes": ["Without the coupling, neither edge is a threefold level that lies clear of the other bands, so no split-off energy is given."]}, "run_times": {"this_property": ["r²SCAN+SOC single point with band energies (16 atoms, 50 k-points, with a search for the band edges over many further k-points): 9 s on 16 vCPUs (AMD EPYC)."]}}